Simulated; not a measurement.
{"formula": "VCr2Co5", "space_group": "I4/mmm", "property": "relaxed structure and formation energy", "method": {"name": "r²SCAN", "program": "dft", "known_error": "On magnetic metals in our tests, it missed measured formation enthalpies by 0.08 eV per atom and volumes by 2% on average. Its competing phases and elements may have used any of our builds. Put on one zero, their energies agreed within 0.13 meV per atom in nine of ten, but about one magnetic run in fifty ended in another state."}, "notes": ["A learned potential took the relaxation's first steps, and DFT finished it. No distortion of lower symmetry was looked for, except any that an order of spins or orbitals brings, so the crystal may be unstable against one.", "The hull is built from a list of measured and predicted phases of these elements, in the same method. Most of those were relaxed by a learned potential and then loosely by DFT, which in a few left the potential's cell as it was.", "In our tests the cohesive energies of 22 transition metals missed by 0.4 eV per atom on average, and a compound carries its elements' errors in proportion.", "The states at the Fermi level are averaged over about 0.1 eV.", "A label such as Co1 counts that element's sites, in the structure's order.", "The formation energy is relative to bcc V, antiferromagnetic bcc Cr and ferromagnetic fcc Co (lower in r²SCAN than its usual form).", "Our list of phases has no other structure of this formula, so none was compared.", "r²SCAN puts the magnetic metals Cr, Fe and Co too low in energy beside many of their compounds, so one that has been made can seem unstable, most of all where that element is among its competing phases. In our tests, the formation energies of CoSb, Co₂P, Zr₂Co, HfCo₂, FeGe, FeSi and Cr₃Si lay about 0.1 to 0.2 eV per atom above measured ones, but those of Pt's alloys with Cr or Fe (CrPt₃, FePt, FePt₃ and Fe₃Pt) lay about as far below.", "r²SCAN can give a metal moments that are too large, or that the real one lacks, and can choose the wrong order."], "caution": "Some of these results are doubtful; see the notes after them.", "values": {"formation_energy_eV_per_atom": 0.085, "energy_above_hull_meV_per_atom": 124, "cohesive_energy_eV_per_atom": 4.32, "band_gap_eV": 0.0, "states_at_fermi_level_per_eV_per_atom": 0.58, "unenhanced_sommerfeld_coefficient_mJ_per_K2_per_mol_of_atoms": 1.36, "density_g_per_cm3": 8.08, "volume_Å3_per_atom": 11.55, "magnetic_order": "antiferromagnetic", "kind_of_order_is_decided_in_this_method": false, "net_moment_μB_per_formula_unit": 0.0, "dimensions_of_bonding": 3, "is_polar": false, "nearest_neighbours_Å": {"Co–Co": 2.49, "V–Co": 2.49, "Cr–Cr": 2.5}, "neighbours": {"V": "12 Co (8 at 2.49 and 4 at 2.50 Å) [cuboctahedron]", "Cr": "4 Cr at 2.50 Å and 8 Co (4 at 2.60 and 4 at 2.66 Å) [cuboctahedron]", "Co1": "8 Co at 2.49 Å and 4 V at 2.50 Å [cuboctahedron]", "Co2": "2 V at 2.49 Å, 6 Co (2 at 2.49 and 4 at 2.50 Å) and 4 Cr (2 at 2.60 and 2 at 2.66 Å) [cuboctahedron]"}, "shortest_distances_of_other_pairs_Å": {"V–V": 3.53, "V–Cr": 3.74}, "lowest_mixture_of_other_formulas": [{"formula": "Co", "share_of_atoms": 0.5}, {"formula": "VCo", "space_group": "Pm-3m", "share_of_atoms": 0.25, "formation_energy_eV_per_atom": -0.155, "structure_is_from": "the Materials Project"}, {"formula": "Cr", "share_of_atoms": 0.25}], "energy_above_that_mixture_meV_per_atom": 124}, "structure": {"cell": {"a": 3.535, "c": 14.796}, "sites": [["V", "2a", 0, 0, 0], ["Cr", "4e", 0, 0, 0.2531], ["Co", "2b", 0, 0, 0.5], ["Co", "8g", 0, 0.5, 0.1183]], "relaxed_in": "r²SCAN", "before_relaxation": {"source": "a calculated one from the Alexandria database", "space_group": "I4/mmm", "cell": {"a": 3.517, "c": 14.074}, "sites": [["V", "2a", 0, 0, 0], ["Cr", "4e", 0, 0, 0.2493], ["Co", "2b", 0, 0, 0.5], ["Co", "8g", 0, 0.5, 0.1261]]}}, "notes_on_the_results": {"notes": ["The magnetic order is undecided, since the lowest states are too close to rank with confidence."]}, "run_times": {"relaxation_and_ground_state": ["The learned potential PET-OMat, first guess at the structure, which DFT may not use (8 atoms): 7 s on 4 vCPUs (AMD EPYC).", "r²SCAN single point, 4 runs (8 atoms, spin-polarised): from 31 s (100 k-points) to 3.1 min (512 k-points, light settings) on 4 vCPUs (AMD EPYC), summing to 5.6 min.", "r²SCAN relaxation, 8 runs (spin-polarised): from 16 s (8 atoms, 512 k-points, 9 steps) to 95 s (16 atoms, 512 k-points, 5 steps) on 16 vCPUs, summing to 4.5 min.", "r²SCAN single point, 50 runs: from 8 s (8 atoms, 512 k-points, light settings) to 76 s (8 atoms, 512 k-points, spin-polarised, light settings) on 4 vCPUs (AMD EPYC), summing to 28 min.", "r²SCAN single point, 20 runs (16 atoms, spin-polarised): from 15 s to 43 s (both of those: 256 k-points, light settings) on 16 vCPUs, summing to 8.8 min.", "r²SCAN single point with band energies (16 atoms, 512 k-points, bands at 141 k-points, spin-polarised): 33 s on 16 vCPUs (AMD EPYC).", "Together these used 6.0 vCPU-hours."]}}